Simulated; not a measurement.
{"formula": "AlCr4S8", "space_group": "F-43m", "property": "magnetic moments under pressure", "method": {"name": "r²SCAN, from cells of slightly less and more volume with the shape and atoms relaxed, at 0 K", "program": "dft", "known_error": "In our tests of r²SCAN on three strongly magnetic metals, the net moment's fall with pressure was within 12% of the measured one in two of them, but three times too small in YFe₂, and in 29 crystals whose d ln m/d ln V was 1 or more, another meta-GGA found no magnetic order in half, and typically differed by a factor of two in the rest."}, "notes": ["The remaining notes are on the crystal's structure and ground state.", "Without a U, r²SCAN can turn an insulating sulfide or selenide with moments into a metal, as r²SCAN did GaV₄S₈ in our tests, though most such metals had no gap in HSE06 either.", "r²SCAN can give a metal moments that are too large, or that the real one lacks, and can choose the wrong order."], "caution": "Some of these results are doubtful; see the notes after them.", "structure": {"cell": {"a": 9.875}, "sites": [["Al", "4a", 0, 0, 0], ["Cr", "16e", 0.3823, 0.3823, 0.3823], ["S", "16e", 0.1329, 0.1329, 0.1329], ["S", "16e", 0.6188, 0.6188, 0.6188]], "relaxed_in": "r²SCAN", "starting_structure": "a calculated one from the Alexandria database"}, "values": {"log_moment_slope_with_log_volume": 0.48, "hydrostatic_bulk_modulus_GPa": 72.2}, "ground_state": {"method": "r²SCAN", "program": "dft", "energy_above_hull_meV_per_atom": 21, "magnetic_order": "ferromagnetic"}, "notes_on_the_results": {"notes": ["With 2% less and more volume (steps of 0.02 in ln V), and the shape and atoms relaxed, in the same magnetic order, the pressure changes by +1.51 and −1.38 GPa, which is a bulk modulus of 72.2 GPa.", "The integral of the spin density's size, which is 1.03 μB per atom, changes by −0.95% when squeezed and by +0.97% when stretched, so d ln m/d ln V is 0.48. The net moment doesn't change.", "Its elastic constants didn't settle whether the structure is mechanically stable, and these results are for it with its symmetry kept.", "The remaining notes are on the crystal's structure and ground state.", "The ground state's Fermi level lies less than 0.1 eV below a gap of about 1.1 eV, with 1 hole between them for every 13 atoms."]}, "run_times": {"this_property": ["r²SCAN relaxation in a fixed cell, 3 runs (13 atoms, 7×7×7 k-mesh, spin-polarised): from 12 s (1 step) to 22 s (4 steps) on 16 vCPUs (AMD EPYC), summing to 52 s."]}}